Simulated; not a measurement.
{"material": "amorphous Ca₀.₈Hf₀.₂O₁.₂ on SiGe₃", "family": "amorphous insulators on silicon, germanium and other cubic channels", "design": {"channel": "SiGe3", "host": "Ca", "guest": "Hf", "share": 0.2, "nitrogen": 0}, "what": "one periodic stack of amorphous Ca₀.₈Hf₀.₂O₁.₂ and SiGe₃(001), with two interfaces", "formula": "Ca48Hf12Ge64O88Si24", "method": "A stack is periodic, with two abrupt interfaces on SiGe₃(001), and has no native oxide, interlayer, hydrogen or fixed charge. The insulator has just enough extra anions to take the electrons of the faces' cut bonds. The channel is an unstrained, ordered cell of eight atoms, and not a random alloy. The insulator was melted and quenched between the faces by the learned potential PET-MAD, with every mass set to 25 u, under restraints that keep the channel whole, its back bonds free of anions, the anions apart and the film unpolarised. Then r²SCAN relaxed it for up to about eight steps at one k-point, with the channel's inner planes held, and lined up the two sides by the potentials at their atoms. The insulator's edges are medians over 6 cells of the glass alone, which PET-MAD quenched and r²SCAN relaxed. They are from PBE0 with 1/ε∞ of exact exchange, in one snapshot of PET-MAD's zero-point and 300 K vibrations. The channel's edges are HSE06's at r²SCAN's lattice, with the valence edge raised as spin–orbit coupling raises r²SCAN's. The code is our DFT code, but for the channel's lattice and spin–orbit shift and the glass's ε∞, which are VASP's.", "check_against_measurements": {"summary": "This method failed its check, against internal photoemission from one group on 12 channels and photoemission from seven groups on silicon. Between channels, a change in the insulator's conduction edge over the channel's valence edge was 0.68 eV off (root mean square), where 0.5 was allowed and predicting no change gives 0.70. A change of insulator was 0.69 eV off for electrons, against 0.64, and 0.87 for holes, against 0.92. Without silica, both were about twice as far off as predicting no change. Against internal photoemission, the conduction edges of insulators other than silica lay 0.5 eV too low on silicon, on average, and 0.5 eV too high on germanium. Barriers for holes were 0.7 eV too high on average, and Al₂O₃'s and HfO₂'s on silicon 0.9 to 2.3 eV too high. Nine of the alloy channels weren't compared, SiGe among them. The channel's gap, which the barrier for electrons subtracts, is unchecked, as are the density, the permittivity and the bonds.", "properties": {}}, "caveats": ["The potential feels no long-range field, and it sets where the ions near the interface end up, and so the interface's dipole. Melting eight pairs again in r²SCAN moved their mean barriers by up to 0.7 eV, and the standard errors leave that out.", "A stack has a gap if r²SCAN gives it over 0.3 eV at its one k-point. The others are averaged in, and the mean is unsound if they are the majority.", "By our own rule, a cell is partly crystallised if its cations' strongest Bragg peak is over half a perfect crystal's. Glassy ones have 0.15 to 0.4 of it, and some lie between.", "The hybrid's gaps of these glasses can miss those of real films by about 2 eV either way. Silica's is 9.9 eV against a measured 8.9 (Afanas'ev and Stesmans, 2000)."], "this_stack": {"electron_barrier_ev": 1.785, "hole_barrier_ev": 2.622, "r2scan_gap_at_one_k_point_ev": 1.087}, "mean_of_all_stacks": {"electron_barrier_ev": 2.04, "hole_barrier_ev": 2.367, "percent_with_a_gap": 100.0}, "partly_crystallised": false, "strongest_bragg_peak_of_the_cations": 0.193, "mean_atom_of_the_channel_faces": {"bonds_to_insulator_anions": 2.062, "bonds_to_insulator_cations": 0.0, "bonds_along_the_face": 0.0, "share_with_under_four_bonds": 0.0}, "largest_force_left_ev_angstrom": 0.145, "quench_ps": 13.8, "structure_from_learned_potential": {"lattice_angstrom": [[11.229, 0.0, 0.0], [0.0, 11.229, 0.0], [0.0, 0.0, 36.022]], "sites_fractional": [["Ge", 0.0229, 0.0196, 0.388], ["Ge", 0.233, 0.2309, 0.3802], ["Ge", 0.9961, 0.4702, 0.3938], ["Ge", 0.2706, 0.7741, 0.3896], ["Ge", 0.4913, 0.9887, 0.3883], ["Ge", 0.7699, 0.2776, 0.3865], ["Ge", 0.519, 0.5194, 0.3903], ["Ge", 0.7576, 0.7258, 0.406], ["Ge", 0.3795, 0.1185, 0.3461], ["Ge", 0.3748, 0.6271, 0.3512], ["Ge", 0.8781, 0.1282, 0.3495], ["Ge", 0.8833, 0.6264, 0.3561], ["Si", 0.1195, 0.3748, 0.3472], ["Si", 0.1318, 0.8798, 0.3498], ["Si", 0.6302, 0.3866, 0.3489], ["Si", 0.6441, 0.8719, 0.3539], ["Si", 0.2495, 0.9985, 0.3102], ["Si", 0.25, 0.5005, 0.3129], ["Si", 0.7491, 0.0002, 0.313], ["Si", 0.7565, 0.5076, 0.313], ["Ge", 0.9997, 0.2507, 0.3097], ["Ge", 0.0027, 0.7517, 0.314], ["Ge", 0.5058, 0.2555, 0.3119], ["Ge", 0.5076, 0.7564, 0.3137], ["Ge", 0.1264, 0.1236, 0.2728], ["Ge", 0.3736, 0.3764, 0.2728], ["Ge", 0.1264, 0.6236, 0.2728], ["Ge", 0.3736, 0.8764, 0.2728], ["Ge", 0.6264, 0.1236, 0.2728], ["Ge", 0.8736, 0.3764, 0.2728], ["Ge", 0.6264, 0.6236, 0.2728], ["Ge", 0.8736, 0.8764, 0.2728], ["Ge", 0.0014, 0.9986, 0.2329], ["Ge", 0.2486, 0.2514, 0.2329], ["Ge", 0.0014, 0.4986, 0.2329], ["Ge", 0.2486, 0.7514, 0.2329], ["Ge", 0.5014, 0.9986, 0.2329], ["Ge", 0.7486, 0.2514, 0.2329], ["Ge", 0.5014, 0.4986, 0.2329], ["Ge", 0.7486, 0.7514, 0.2329], ["Ge", 0.3736, 0.1236, 0.194], ["Ge", 0.3736, 0.6236, 0.194], ["Ge", 0.8736, 0.1236, 0.194], ["Ge", 0.8736, 0.6236, 0.194], ["Si", 0.1264, 0.3764, 0.194], ["Si", 0.1264, 0.8764, 0.194], ["Si", 0.6264, 0.3764, 0.194], ["Si", 0.6264, 0.8764, 0.194], ["Si", 0.2486, 0.9986, 0.1559], ["Si", 0.2486, 0.4986, 0.1559], ["Si", 0.7486, 0.9986, 0.1559], ["Si", 0.7486, 0.4986, 0.1559], ["Ge", 0.0014, 0.2514, 0.1559], ["Ge", 0.0014, 0.7514, 0.1559], ["Ge", 0.5014, 0.2514, 0.1559], ["Ge", 0.5014, 0.7514, 0.1559], ["Ge", 0.1264, 0.1236, 0.1169], ["Ge", 0.3736, 0.3764, 0.1169], ["Ge", 0.1264, 0.6236, 0.1169], ["Ge", 0.3736, 0.8764, 0.1169], ["Ge", 0.6264, 0.1236, 0.1169], ["Ge", 0.8736, 0.3764, 0.1169], ["Ge", 0.6264, 0.6236, 0.1169], ["Ge", 0.8736, 0.8764, 0.1169], ["Ge", 0.9998, 1.0, 0.0741], ["Ge", 0.244, 0.257, 0.0792], ["Ge", 0.9954, 0.5083, 0.0759], ["Ge", 0.2458, 0.7555, 0.0738], ["Ge", 0.5039, 0.9983, 0.076], ["Ge", 0.7449, 0.2552, 0.0749], ["Ge", 0.5006, 0.5031, 0.077], ["Ge", 0.7502, 0.7532, 0.0757], ["Ge", 0.3658, 0.1268, 0.0421], ["Ge", 0.3815, 0.6311, 0.037], ["Ge", 0.8732, 0.1344, 0.035], ["Ge", 0.8691, 0.6284, 0.0332], ["Si", 0.1364, 0.3967, 0.041], ["Si", 0.1222, 0.8761, 0.0312], ["Si", 0.6248, 0.3881, 0.036], ["Si", 0.6397, 0.886, 0.0355], ["Si", 0.2262, 0.036, 0.0007], ["Si", 0.2739, 0.4932, 0.0002], ["Si", 0.7772, 0.9942, 0.9936], ["Si", 0.7269, 0.5256, 0.9941], ["Ge", 0.0195, 0.2702, 0.0029], ["Ge", 0.9711, 0.7668, 0.9874], ["Ge", 0.4665, 0.2767, 0.0049], ["Ge", 0.5288, 0.7402, 0.9981], ["O", 0.7772, 0.468, 0.9563], ["Hf", 0.1258, 0.9432, 0.6984], ["Ca", 0.8496, 0.3944, 0.8437], ["O", 0.713, 0.061, 0.9595], ["Ca", 0.1776, 0.8226, 0.6178], ["O", 0.5145, 0.7029, 0.694], ["O", 0.2601, 0.3379, 0.5793], ["O", 0.5242, 0.03, 0.9004], ["O", 0.7897, 0.7399, 0.5461], ["O", 0.3333, 0.9994, 0.5759], ["O", 0.637, 0.3799, 0.8045], ["Hf", 0.2063, 0.3546, 0.4686], ["Ca", 0.5789, 0.6288, 0.8291], ["O", 0.2156, 0.4494, 0.7862], ["O", 0.2036, 0.7521, 0.5553], ["O", 0.0617, 0.0768, 0.6694], ["O", 0.9463, 0.0547, 0.81], ["O", 0.9814, 0.7737, 0.4983], ["Ca", 0.5104, 0.7649, 0.4562], ["O", 0.9252, 0.3948, 0.7814], ["Ca", 0.4447, 0.3892, 0.783], ["Hf", 0.1079, 0.9224, 0.7903], ["O", 0.804, 0.9644, 0.496], ["O", 0.4622, 0.5406, 0.5637], ["O", 0.7208, 0.8202, 0.7287], ["O", 0.9148, 0.5908, 0.8565], ["Ca", 0.7076, 0.2249, 0.6323], ["Ca", 0.9259, 0.7274, 0.7081], ["O", 0.8561, 0.1697, 0.7496], ["O", 0.1169, 0.1341, 0.9978], ["Ca", 0.2384, 0.7348, 0.8567], ["Ca", 0.5287, 0.4106, 0.6923], ["O", 0.7284, 0.0124, 0.6321], ["O", 0.2729, 0.9361, 0.6638], ["Ca", 0.2362, 0.1756, 0.5405], ["O", 0.7112, 0.2505, 0.8796], ["O", 0.0015, 0.9031, 0.7409], ["Ca", 0.7909, 0.8256, 0.6035], ["Hf", 0.8007, 0.7792, 0.4918], ["Ca", 0.8322, 0.9645, 0.7665], ["O", 0.8011, 0.7038, 0.6561], ["Hf", 0.585, 0.3573, 0.8594], ["Hf", 0.6231, 0.6672, 0.7392], ["Ca", 0.986, 0.2603, 0.6859], ["Ca", 0.6676, 0.2991, 0.9406], ["O", 0.7035, 0.2148, 0.4255], ["O", 0.1523, 0.1152, 0.7995], ["Ca", 0.0716, 0.5186, 0.9286], ["O", 0.2355, 0.5, 0.4991], ["O", 0.845, 0.66, 0.4442], ["Ca", 0.6562, 0.8355, 0.6688], ["Ca", 0.3133, 0.7352, 0.6871], ["O", 0.8636, 0.3896, 0.4084], ["Ca", 0.7071, 0.502, 0.4587], ["O", 0.2075, 0.5644, 0.7171], ["Hf", 0.0757, 0.4685, 0.7457], ["Ca", 0.5798, 0.7063, 0.5478], ["Ca", 0.2577, 0.1236, 0.6343], ["O", 0.1151, 0.2274, 0.4894], ["O", 0.2176, 0.9857, 0.5009], ["O", 0.2795, 0.0281, 0.9593], ["Ca", 0.7341, 0.0476, 0.8952], ["Hf", 0.07, 0.1012, 0.8539], ["O", 0.6352, 0.6309, 0.9794], ["O", 0.8712, 0.8936, 0.9789], ["O", 0.4584, 0.1694, 0.6419], ["O", 0.1481, 0.328, 0.6512], ["O", 0.2047, 0.5378, 0.8821], ["Ca", 0.256, 0.5488, 0.5684], ["O", 0.989, 0.8686, 0.5966], ["Hf", 0.0812, 0.3304, 0.6023], ["Ca", 0.2875, 0.6274, 0.7704], ["O", 0.363, 0.386, 0.9868], ["Ca", 0.0126, 0.9777, 0.4904], ["Ca", 0.7485, 0.3477, 0.7499], ["Ca", 0.3807, 0.5423, 0.9133], ["Ca", 0.4693, 0.3384, 0.597], ["Ca", 0.9424, 0.8523, 0.8771], ["O", 0.1962, 0.186, 0.8844], ["O", 0.2245, 0.7309, 0.4328], ["O", 0.2239, 0.9779, 0.7435], ["Ca", 0.9963, 0.7117, 0.5591], ["O", 0.2982, 0.2828, 0.4217], ["O", 0.2117, 0.782, 0.797], ["O", 0.0648, 0.5114, 0.593], ["O", 0.741, 0.8237, 0.886], ["O", 0.0235, 0.3157, 0.9559], ["O", 0.5794, 0.8033, 0.6058], ["O", 0.4331, 0.2689, 0.7334], ["Ca", 0.263, 0.1757, 0.7524], ["O", 0.6717, 0.5113, 0.8695], ["O", 0.0848, 0.4658, 0.4347], ["O", 0.3915, 0.8721, 0.4055], ["O", 0.2923, 0.6473, 0.6326], ["O", 0.0942, 0.2788, 0.7402], ["O", 0.9744, 0.7047, 0.9414], ["O", 0.5914, 0.4496, 0.6361], ["Ca", 0.396, 0.1906, 0.9006], ["Ca", 0.4523, 0.4541, 0.5069], ["O", 0.9564, 0.0505, 0.8946], ["Ca", 0.5136, 0.2659, 0.4461], ["O", 0.1469, 0.1131, 0.4035], ["O", 0.6449, 0.6634, 0.4901], ["O", 0.4147, 0.3181, 0.8403], ["Ca", 0.1047, 0.64, 0.4689], ["O", 0.9084, 0.2764, 0.624], ["O", 0.9727, 0.4715, 0.6971], ["Ca", 0.7845, 0.5074, 0.6616], ["O", 0.6864, 0.521, 0.7182], ["Hf", 0.988, 0.2177, 0.7827], ["O", 0.3571, 0.2707, 0.4904], ["O", 0.7285, 0.6672, 0.7894], ["O", 0.6739, 0.2737, 0.6928], ["Ca", 0.5402, 0.8332, 0.8961], ["O", 0.4982, 0.0612, 0.4324], ["O", 0.4871, 0.6049, 0.7721], ["O", 0.626, 0.3517, 0.4939], ["O", 0.4307, 0.6926, 0.8681], ["O", 0.4945, 0.4659, 0.4356], ["O", 0.0099, 0.272, 0.8389], ["Hf", 0.8964, 0.6589, 0.8054], ["O", 0.0972, 0.1567, 0.5854], ["O", 0.5001, 0.3758, 0.9086], ["O", 0.4487, 0.8224, 0.513], ["O", 0.0982, 0.7774, 0.6781], ["Ca", 0.7804, 0.6324, 0.9079], ["O", 0.953, 0.9831, 0.4295], ["Ca", 0.2933, 0.0845, 0.4533], ["Ca", 0.5331, 0.0203, 0.6013], ["O", 0.6994, 0.8358, 0.4384], ["O", 0.9956, 0.623, 0.7618], ["O", 0.9434, 0.8222, 0.8114], ["Ca", 0.2063, 0.3714, 0.8452], ["Ca", 0.703, 0.2124, 0.526], ["Ca", 0.7521, 0.0237, 0.4392], ["Ca", 0.4956, 0.0098, 0.9614], ["Ca", 0.0941, 0.1352, 0.9355], ["Ca", 0.9521, 0.0588, 0.6166], ["O", 0.5039, 0.2071, 0.9631], ["O", 0.6059, 0.2001, 0.5755], ["O", 0.4862, 0.804, 0.9559], ["O", 0.2288, 0.5558, 0.963], ["Ca", 0.494, 0.6277, 0.6244], ["O", 0.1258, 0.9252, 0.8505], ["Hf", 0.3039, 0.8824, 0.5361], ["Ca", 0.5318, 0.1421, 0.6981], ["Ca", 0.1321, 0.5402, 0.6586], ["O", 0.6238, 0.6311, 0.4073]]}, "structure_after_r2scan": {"lattice_angstrom": [[11.229, 0.0, 0.0], [0.0, 11.229, 0.0], [0.0, 0.0, 36.022]], "sites_fractional": [["Ge", 0.0186, 0.0109, 0.3874], ["Ge", 0.2308, 0.2195, 0.3806], ["Ge", 0.9916, 0.4531, 0.394], ["Ge", 0.2655, 0.7638, 0.3897], ["Ge", 0.4886, 0.9747, 0.3885], ["Ge", 0.7655, 0.2653, 0.3861], ["Ge", 0.5185, 0.5068, 0.3898], ["Ge", 0.7587, 0.7041, 0.4072], ["Ge", 0.3794, 0.1114, 0.3471], ["Ge", 0.3742, 0.6198, 0.3518], ["Ge", 0.8764, 0.1209, 0.3489], ["Ge", 0.886, 0.6172, 0.3573], ["Si", 0.1197, 0.3656, 0.3478], ["Si", 0.1299, 0.8736, 0.35], ["Si", 0.6299, 0.3778, 0.3485], ["Si", 0.6446, 0.8622, 0.3542], ["Si", 0.2475, 0.9953, 0.3102], ["Si", 0.2475, 0.4968, 0.3127], ["Si", 0.7438, 0.9952, 0.3126], ["Si", 0.7549, 0.5039, 0.313], ["Ge", 0.9973, 0.2469, 0.3094], ["Ge", 0.0001, 0.748, 0.3138], ["Ge", 0.5025, 0.2511, 0.3115], ["Ge", 0.5049, 0.7532, 0.3136], ["Ge", 0.1264, 0.1236, 0.2728], ["Ge", 0.3736, 0.3764, 0.2728], ["Ge", 0.1264, 0.6236, 0.2728], ["Ge", 0.3736, 0.8764, 0.2728], ["Ge", 0.6264, 0.1236, 0.2728], ["Ge", 0.8736, 0.3764, 0.2728], ["Ge", 0.6264, 0.6236, 0.2728], ["Ge", 0.8736, 0.8764, 0.2728], ["Ge", 0.0014, 0.9986, 0.2329], ["Ge", 0.2486, 0.2514, 0.2329], ["Ge", 0.0014, 0.4986, 0.2329], ["Ge", 0.2486, 0.7514, 0.2329], ["Ge", 0.5014, 0.9986, 0.2329], ["Ge", 0.7486, 0.2514, 0.2329], ["Ge", 0.5014, 0.4986, 0.2329], ["Ge", 0.7486, 0.7514, 0.2329], ["Ge", 0.3736, 0.1236, 0.194], ["Ge", 0.3736, 0.6236, 0.194], ["Ge", 0.8736, 0.1236, 0.194], ["Ge", 0.8736, 0.6236, 0.194], ["Si", 0.1264, 0.3764, 0.194], ["Si", 0.1264, 0.8764, 0.194], ["Si", 0.6264, 0.3764, 0.194], ["Si", 0.6264, 0.8764, 0.194], ["Si", 0.2486, 0.9986, 0.1559], ["Si", 0.2486, 0.4986, 0.1559], ["Si", 0.7486, 0.9986, 0.1559], ["Si", 0.7486, 0.4986, 0.1559], ["Ge", 0.0014, 0.2514, 0.1559], ["Ge", 0.0014, 0.7514, 0.1559], ["Ge", 0.5014, 0.2514, 0.1559], ["Ge", 0.5014, 0.7514, 0.1559], ["Ge", 0.1264, 0.1236, 0.1169], ["Ge", 0.3736, 0.3764, 0.1169], ["Ge", 0.1264, 0.6236, 0.1169], ["Ge", 0.3736, 0.8764, 0.1169], ["Ge", 0.6264, 0.1236, 0.1169], ["Ge", 0.8736, 0.3764, 0.1169], ["Ge", 0.6264, 0.6236, 0.1169], ["Ge", 0.8736, 0.8764, 0.1169], ["Ge", 0.0028, 0.9973, 0.0744], ["Ge", 0.2438, 0.2551, 0.0802], ["Ge", 0.9969, 0.5057, 0.0763], ["Ge", 0.2462, 0.7542, 0.0744], ["Ge", 0.5046, 0.9961, 0.077], ["Ge", 0.7475, 0.2524, 0.0762], ["Ge", 0.5, 0.5025, 0.0779], ["Ge", 0.7528, 0.7494, 0.0761], ["Ge", 0.3622, 0.1208, 0.044], ["Ge", 0.3763, 0.6252, 0.0375], ["Ge", 0.8743, 0.1297, 0.0362], ["Ge", 0.8697, 0.6222, 0.0331], ["Si", 0.1358, 0.3909, 0.0413], ["Si", 0.1265, 0.8751, 0.0309], ["Si", 0.6255, 0.3837, 0.0386], ["Si", 0.6396, 0.8813, 0.0368], ["Si", 0.2293, 0.0352, 0.9996], ["Si", 0.2748, 0.4817, 0.0003], ["Si", 0.7802, 0.9875, 0.9954], ["Si", 0.7226, 0.5173, 0.9957], ["Ge", 0.021, 0.2609, 0.0044], ["Ge", 0.9753, 0.7616, 0.9894], ["Ge", 0.4699, 0.2684, 0.01], ["Ge", 0.526, 0.7339, 0.0013], ["O", 0.7624, 0.459, 0.9566], ["Hf", 0.1083, 0.9, 0.6974], ["Ca", 0.8272, 0.3461, 0.8408], ["O", 0.7194, 0.0514, 0.9602], ["Ca", 0.1671, 0.7793, 0.6176], ["O", 0.4946, 0.6599, 0.6931], ["O", 0.2519, 0.3002, 0.579], ["O", 0.5173, 0.0169, 0.9048], ["O", 0.7835, 0.7172, 0.5457], ["O", 0.3247, 0.9616, 0.576], ["O", 0.6287, 0.3303, 0.807], ["Hf", 0.1926, 0.3253, 0.4697], ["Ca", 0.5474, 0.6219, 0.8296], ["O", 0.185, 0.4065, 0.7857], ["O", 0.1941, 0.7186, 0.5546], ["O", 0.0429, 0.0325, 0.6687], ["O", 0.9395, 0.0071, 0.8081], ["O", 0.9757, 0.7593, 0.4979], ["Ca", 0.5105, 0.7493, 0.4555], ["O", 0.9046, 0.3483, 0.7795], ["Ca", 0.4419, 0.3569, 0.7812], ["Hf", 0.0889, 0.8853, 0.789], ["O", 0.7957, 0.9498, 0.4958], ["O", 0.4505, 0.5084, 0.5626], ["O", 0.6878, 0.7845, 0.7305], ["O", 0.8805, 0.5462, 0.8566], ["Ca", 0.6994, 0.1812, 0.6295], ["Ca", 0.9149, 0.6786, 0.7077], ["O", 0.8303, 0.1227, 0.7522], ["O", 0.118, 0.1285, 0.9936], ["Ca", 0.2134, 0.7087, 0.8578], ["Ca", 0.5105, 0.3617, 0.6893], ["O", 0.7151, 0.9707, 0.6327], ["O", 0.2572, 0.8934, 0.6644], ["Ca", 0.2298, 0.1414, 0.5395], ["O", 0.6999, 0.2367, 0.8819], ["O", 0.9833, 0.856, 0.7403], ["Ca", 0.7804, 0.7836, 0.6056], ["Hf", 0.7961, 0.763, 0.4918], ["Ca", 0.813, 0.9198, 0.7655], ["O", 0.7821, 0.6609, 0.6585], ["Hf", 0.5594, 0.3332, 0.8607], ["Hf", 0.5974, 0.6267, 0.7392], ["Ca", 0.9702, 0.2188, 0.6829], ["Ca", 0.6557, 0.2858, 0.9417], ["O", 0.6974, 0.2014, 0.4247], ["O", 0.1432, 0.0799, 0.8001], ["Ca", 0.0595, 0.5052, 0.9304], ["O", 0.2222, 0.4707, 0.4997], ["O", 0.8425, 0.6372, 0.4459], ["Ca", 0.6373, 0.7939, 0.6693], ["Ca", 0.2942, 0.6869, 0.6874], ["O", 0.8561, 0.3787, 0.4083], ["Ca", 0.699, 0.4802, 0.4595], ["O", 0.1851, 0.5214, 0.7171], ["Hf", 0.0522, 0.4238, 0.7449], ["Ca", 0.5716, 0.6748, 0.547], ["Ca", 0.2498, 0.0788, 0.6326], ["O", 0.1004, 0.1975, 0.4908], ["O", 0.2137, 0.9594, 0.5], ["O", 0.296, 0.0236, 0.9605], ["Ca", 0.7198, 0.0345, 0.8957], ["Hf", 0.0626, 0.0649, 0.8532], ["O", 0.6303, 0.6235, 0.9833], ["O", 0.8789, 0.8909, 0.9815], ["O", 0.4495, 0.1291, 0.6421], ["O", 0.1334, 0.287, 0.6504], ["O", 0.1835, 0.511, 0.8816], ["Ca", 0.2429, 0.511, 0.5679], ["O", 0.9781, 0.8261, 0.5983], ["Hf", 0.0718, 0.2887, 0.6008], ["Ca", 0.2581, 0.5841, 0.7716], ["O", 0.368, 0.3756, 0.9902], ["Ca", 0.0073, 0.9684, 0.4895], ["Ca", 0.7293, 0.3015, 0.7492], ["Ca", 0.3654, 0.5111, 0.9088], ["Ca", 0.4601, 0.2992, 0.5945], ["Ca", 0.9175, 0.8274, 0.8754], ["O", 0.1739, 0.1544, 0.8876], ["O", 0.2152, 0.7145, 0.432], ["O", 0.2005, 0.9414, 0.7435], ["Ca", 0.9876, 0.6835, 0.5569], ["O", 0.2932, 0.2666, 0.423], ["O", 0.1886, 0.7432, 0.7974], ["O", 0.0538, 0.4691, 0.5926], ["O", 0.716, 0.7943, 0.8863], ["O", 0.0045, 0.3091, 0.9579], ["O", 0.5685, 0.7633, 0.6058], ["O", 0.4277, 0.2242, 0.7339], ["Ca", 0.2472, 0.1394, 0.7507], ["O", 0.6171, 0.4961, 0.8709], ["O", 0.0767, 0.4424, 0.4355], ["O", 0.3813, 0.8656, 0.4074], ["O", 0.276, 0.6035, 0.6321], ["O", 0.0731, 0.2336, 0.7384], ["O", 0.9814, 0.6973, 0.9445], ["O", 0.5745, 0.4107, 0.6346], ["Ca", 0.3706, 0.1575, 0.9123], ["Ca", 0.4391, 0.4275, 0.5058], ["O", 0.9348, 0.0239, 0.8922], ["Ca", 0.5059, 0.2479, 0.4448], ["O", 0.1421, 0.1035, 0.4036], ["O", 0.6403, 0.6454, 0.4895], ["O", 0.3921, 0.3218, 0.8393], ["Ca", 0.0951, 0.6192, 0.4677], ["O", 0.8998, 0.2314, 0.6213], ["O", 0.9502, 0.4314, 0.696], ["Ca", 0.7616, 0.4634, 0.6631], ["O", 0.6563, 0.4751, 0.7198], ["Hf", 0.9701, 0.1736, 0.7816], ["O", 0.3449, 0.2421, 0.4907], ["O", 0.705, 0.6269, 0.7895], ["O", 0.6678, 0.2353, 0.69], ["Ca", 0.5166, 0.8184, 0.8988], ["O", 0.5024, 0.0415, 0.4335], ["O", 0.4617, 0.5726, 0.7733], ["O", 0.6131, 0.3269, 0.494], ["O", 0.4057, 0.6795, 0.8706], ["O", 0.493, 0.4482, 0.4346], ["O", 0.9896, 0.2287, 0.8374], ["Hf", 0.872, 0.6173, 0.8055], ["O", 0.0926, 0.1138, 0.5847], ["O", 0.4764, 0.3344, 0.9109], ["O", 0.4407, 0.7945, 0.5129], ["O", 0.0832, 0.7326, 0.6777], ["Ca", 0.7491, 0.6001, 0.9048], ["O", 0.9489, 0.9722, 0.4289], ["Ca", 0.2934, 0.0551, 0.4515], ["Ca", 0.5251, 0.9796, 0.6003], ["O", 0.702, 0.8179, 0.4382], ["O", 0.9737, 0.5778, 0.7627], ["O", 0.9213, 0.7788, 0.8123], ["Ca", 0.186, 0.3421, 0.8449], ["Ca", 0.6847, 0.1738, 0.5229], ["Ca", 0.7479, 0.0087, 0.4374], ["Ca", 0.5079, 0.9958, 0.9662], ["Ca", 0.0451, 0.1258, 0.9343], ["Ca", 0.9427, 0.0183, 0.614], ["O", 0.5106, 0.1909, 0.9703], ["O", 0.5956, 0.158, 0.5739], ["O", 0.4804, 0.7956, 0.9594], ["O", 0.2284, 0.5333, 0.9616], ["Ca", 0.4785, 0.5883, 0.6234], ["O", 0.1078, 0.8883, 0.8512], ["Hf", 0.2934, 0.85, 0.5352], ["Ca", 0.5299, 0.0991, 0.6972], ["Ca", 0.1126, 0.498, 0.6574], ["O", 0.6201, 0.6184, 0.4082]]}, "definitions": "The barrier for holes is the channel's valence edge less the insulator's, and that for electrons is the insulator's conduction edge less the channel's. By our own rule, the glass's valence edge passes over one filled level for every 20 anions, which in oxides usually puts it 0.2 to 0.7 eV under the highest, and with nitrogen can put it further. Its conduction edge passes over up to as many empty levels that are spread over fewer than ten atoms.", "run_times": ["r²SCAN and HSE06 on the channel's crystal in our DFT code (8 atoms): 227 s on 16 vCPUs (AMD EPYC).", "melt, quench and vibrations of the glass with PET-MAD, 6 runs (110 atoms): 959 to 2,317 s each on 4 vCPUs (AMD EPYC, Intel Xeon).", "r²SCAN relaxation of the glass in our DFT code, 6 runs (110 atoms): 158 to 1,323 s each on 16 vCPUs (AMD EPYC, Intel Xeon).", "levels of the glass in our DFT code, once with HSE06 and twice with dielectric-dependent PBE0, 6 runs (110 atoms): 441 to 880 s each on 16 vCPUs (AMD EPYC, Intel Xeon).", "melt and quench of the insulator on the channel with PET-MAD, 10 runs (236 atoms): 836 to 1,448 s each on 16 vCPUs (AMD EPYC, Intel Xeon).", "r²SCAN relaxation of the stack in our DFT code, 10 runs (236 atoms): 307 to 1,165 s each on 16 vCPUs (AMD EPYC, Intel Xeon)."]}